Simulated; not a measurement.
{"formula": "PrCo2Ge2", "space_group": "I4/mmm", "property": "orbital make-up of the electronic states", "method": {"name": "r²SCAN, with Löwdin's projections of the states", "program": "our DFT code", "known_error": "In our tests on 61 crystals, our DFT code and VASP agreed within 0.05 eV on a centre and 1 point on a share nine times in ten, but another choice of orbitals often changes a share by 10 to 60% of itself, and typically moves a centre by 0.1 eV, or by 0.3 for an early metal's d and 0.7 for a metal's p."}, "notes": ["Our DFT code projects the states on free atoms' orbitals, made orthogonal by Löwdin's method, and our own script averages over energy, so counts and shares are approximate.", "A shell's centre is the mean energy of the middle 80% of its filled states, over all its element's atoms, and its marks are the means around their 10% and 90% points. Its count includes its share of the bonds, so a formally empty shell has one too.", "Energies are from the Fermi level, and states are counted down to −12 eV, or −17 for Pr 5d, Ge 4s and Ge 4p. A shell may have gaps between its marks, so its centre is a mean and needn't be a level. Weight in a distant band can pull a mark far out, and the centre too.", "Densities of states are of both spins, and are converged to about 5%, except beside narrow peaks and in dips. Those at the Fermi level are averaged over about 0.1 eV, so beside a steep edge they take in its tail.", "The rest of the states lies in shells that aren't named, such as most elements' outer s, or in no orbital, as between the atoms. Most metals' empty p shells aren't projected on, so their neighbours' counts and shares take in part of that weight.", "The d shell of Pr is wide enough to take in part of the neighbours' states, so its weight in the filled states and at the Fermi level can be too high.", "The remaining notes are on the crystal's structure and ground state.", "Pr is calculated as trivalent, with its 4f electrons held in the core, so their moment and levels are left out. Its PAW file is pslibrary's, regenerated with an added f projector that was set by agreement with VASP.", "r²SCAN can give a metal moments that are too large, or that the real one lacks, and can choose the wrong order."], "caution": "The crystal's structure or ground state is in some doubt; see the notes after the results.", "values": {"filled_shells": {"Pr 5d": {"electrons_per_atom": 2.3, "centre_eV": -2.62, "lower_mark_eV": -8.0, "upper_mark_eV": -0.4}, "Co 3d": {"electrons_per_atom": 7.9, "centre_eV": -1.94, "lower_mark_eV": -3.6, "upper_mark_eV": -0.6}, "Ge 4s": {"electrons_per_atom": 1.4, "centre_eV": -9.17, "lower_mark_eV": -10.5, "upper_mark_eV": -5.4}, "Ge 4p": {"electrons_per_atom": 3.0, "centre_eV": -3.27, "lower_mark_eV": -5.6, "upper_mark_eV": -1.2}}, "states_at_the_fermi_level_per_eV_per_atom": 0.56, "mean_states_per_eV_per_atom_in_ranges_from_the_fermi_level": {"−1.5 to 0 eV": 1.12, "−0.3 to 0 eV": 0.68, "0 to 0.3 eV": 0.48, "0 to 1.5 eV": 0.55}, "shares_at_the_fermi_level_percent": {"Co 3d": 55, "Pr 5d": 21, "Ge 4p": 16, "Ge 4s": 2, "the rest": 6}, "states_at_the_fermi_level_per_eV_per_atom_of_its_element": {"Pr 5d": 0.59, "Co 3d": 0.76, "Ge 4s": 0.027, "Ge 4p": 0.23}}, "structure": {"cell": {"a": 4.106, "c": 10.023}, "sites": [["Pr", "2a", 0, 0, 0], ["Co", "4d", 0, 0.5, 0.25], ["Ge", "4e", 0, 0, 0.3644]], "relaxed_in": "r²SCAN", "starting_structure": "a calculated one from the Materials Project"}, "ground_state": {"method": "r²SCAN", "program": "our DFT code", "energy_above_hull_meV_per_atom": 0, "magnetic_order_without_4f_moments": "antiferromagnetic"}, "notes_on_the_results": {"notes": ["Within 1.5 eV of the Fermi level the density of states, per eV and atom and averaged over about 0.1 eV, is highest (1.79) at −1.25 eV. It stays above half of that from −1.88 to −0.73 eV, which reaches beyond those 1.5 eV. Within 1.5 eV of the Fermi level it is lowest (0.35) at the upper end of that range.", "The remaining notes are on the crystal's structure and ground state.", "In its magnetic order, a distortion strains the crystal by up to 1.2%, which is averaged out in the structure that is given."]}, "run_times": {"this_property": ["Our DFT code, r²SCAN single point with density of states (10 atoms, 294 k-points, 1,859-point k-mesh for the density of states, spin-polarised): 67 s on 16 vCPUs (AMD EPYC)."]}}